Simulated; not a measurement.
{"formula": "Mg8Ag2In", "space_group": "C2/m", "property": "Bader charges", "method": {"name": "r²SCAN, with Bader's analysis of an all-electron density by linearised augmented plane waves (LAPW), on the structure that was relaxed by PAW", "program": "The DFT code, after a first analysis in the DFT code", "known_error": "LAPW is used since a first analysis by PAW showed a very flat density between the atoms. There a small change of the density can create, remove or multiply the electrons outside the atoms, and the DFT code warns that even a small error or strain can change an atom's charge by over 1 e. We give no figure for LAPW's own error, and these values are for one functional, one volume and one k-mesh, and for its default basis. A larger basis can still change or remove a faint maximum."}, "notes": ["Sites are numbered by element in the order of the structure's list, and are given only where an element's atoms differ by 0.05 e or more.", "A Bader charge is not an oxidation state: in a salt it's usually smaller, and in an alloy it also counts how the atoms share the space.", "Our own script averages the atoms' charges, and gives any maximum of the density on a bond between two like atoms of a non-metal or metalloid to those atoms.", "Electrons between the atoms, as in an electride, count as an atom's unless the density has a maximum there."], "values": {"mean_charges_e": {"Mg": 1.23, "Ag": -3.5, "In": -2.82}, "charges_of_unlike_sites_e": {"Mg1": 1.35, "Mg2": 1.13, "Mg3": 1.21}, "mean_basin_volumes_Å3": {"Mg": 10.6, "Ag": 51.5, "In": 53.7}}, "structure": {"cell": {"a": 7.947, "b": 12.812, "c": 5.036, "beta": 109.35}, "sites": [["Mg", "4g", 0, 0.2317, 0], ["Mg", "4i", 0.3942, 0, 0.1996], ["Mg", "8j", 0.203, 0.1209, 0.6017], ["Ag", "4h", 0, 0.3069, 0.5], ["In", "2a", 0, 0, 0]], "relaxed_in": "r²SCAN", "starting_structure": "a calculated one from the Alexandria database"}, "ground_state": {"method": "r²SCAN", "program": "dft", "energy_above_hull_meV_per_atom": 79, "magnetic_order": "none"}, "notes_on_the_results": {"notes": ["LAPW finds no maxima of the density that belong to no atom, but a small change of the density could create some.", "A run by PAW on the same build, with a cutoff of 700 eV, has no electrons outside the atoms, and the same charges within 0.01 e."]}, "run_times": {"this_property": ["r²SCAN single point with Bader charges (11 atoms, 350 k-points): 25 s on 16 vCPUs (Intel Xeon).", "r²SCAN all-electron LAPW single point with Bader charges (11 atoms, 350 k-points): 7.0 min on 4 vCPUs (Intel Xeon).", "r²SCAN single point with Bader charges (11 atoms, 350 k-points, 700 eV cutoff): 55 s on 4 vCPUs (Intel Xeon).", "Together these used 38 vCPU-minutes."]}}